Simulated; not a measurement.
{"formula": "SrIn2SnO6", "space_group": "R-3", "property": "dielectric response", "method": {"name": "r²SCAN perturbation theory, at 0 K", "program": "dft", "known_error": "In our tests against measurements, in r²SCAN, electronic permittivities of main-group and closed-shell compounds were typically 4% too high (65 crystals), and static ones under 20 were 4% off (85, mostly measured at room temperature)."}, "notes": ["The indices and the reflectance, at normal incidence, hold well below the gap and above the vibrations, and the polarisability is by Clausius and Mossotti's relation. A single permittivity is a mean over directions, and the single index and the reflectance follow from the mean electronic permittivity. The principal indices are listed lowest first, and the birefringence is their spread.", "Tensors have x along a and y in the plane of a and b, and a Born tensor is that of the atom at its site's listed position, with a row for each direction of the field.", "The listed frequencies are harmonic, at Γ and transverse, with each degenerate set given once. Stability away from Γ wasn't calculated.", "The values leave out spin–orbit coupling.", "The remaining notes are on the crystal's structure and ground state.", "The gap in r²SCAN is typically 20 to 30% too narrow, by our tests."], "structure": {"cell": {"a": 5.532, "c": 17.629}, "sites": [["Sr", "3a", 0, 0, 0], ["In", "6c", 0, 0, 0.1859], ["Sn", "3b", 0, 0, 0.5], ["O", "18f", 0.0019, 0.3608, 0.7713]], "relaxed_in": "r²SCAN", "starting_structure": "a calculated one from the Open Quantum Materials Database"}, "values": {"static_permittivity": 9.07, "electronic_permittivity": 3.42, "ionic_permittivity": 5.64, "refractive_index": 1.85, "principal_refractive_indices": [1.702, 1.92, 1.92], "birefringence": 0.218, "reflectance_below_the_gap": 0.089, "electronic_polarisability_Å3_per_formula_unit": 16.6, "static_permittivity_tensor": [[10.2, 0, 0], [0, 10.2, 0], [0, 0, 6.82]], "electronic_permittivity_tensor": [[3.69, 0, 0], [0, 3.69, 0], [0, 0, 2.9]], "born_charges_e": [{"site": "Sr", "mean": 2.61, "tensor": [[2.12, -0.01, 0], [0.01, 2.12, 0], [0, 0, 3.59]]}, {"site": "In", "mean": 2.93, "tensor": [[3.49, -0.06, 0], [0.06, 3.49, 0], [0, 0, 1.79]]}, {"site": "Sn", "mean": 3.66, "tensor": [[4.39, 0.17, 0], [-0.17, 4.39, 0], [0, 0, 2.2]]}, {"site": "O", "mean": -2.02, "tensor": [[-2.28, -0.07, 0.22], [-0.06, -2.22, 0.09], [0.18, 0.22, -1.56]]}], "infrared_active_frequencies_cm-1": [105, 122, 196, 231, 291, 401, 411, 476, 517, 532], "permittivity_that_each_adds": [0.44, 0.18, 0.64, 0.43, 1.47, 0.23, 1.97, 0.18, 0.08, 0.03], "other_optical_frequencies_cm-1": [123, 205, 311, 380, 428, 502, 503, 577], "highest_polar_longitudinal_frequency_cm-1": 595}, "ground_state": {"method": "r²SCAN", "program": "dft", "energy_above_hull_meV_per_atom": 68, "magnetic_order": "none"}, "notes_on_the_results": {"notes": ["Of the 5.64 that the ions add to the mean permittivity, 1.97 comes from the vibration at 411 cm⁻¹ (kinetic energy 85% O), 1.47 from that at 291 cm⁻¹ (74% O and 20% Sn) and 0.64 from that at 196 cm⁻¹ (80% Sr and 12% In). The lowest vibration that adds 0.1 or more is at 105 cm⁻¹ (82% Sr and 13% In), and adds 0.44. The polar vibrations' mean frequency, weighted by what each adds and taken over inverse squares, is 228 cm⁻¹.", "The lowest optical vibration's kinetic energy is 82% Sr and 13% In, and the highest one's 100% O.", "The structure's symmetry forbids piezoelectricity."]}, "run_times": {"this_property": ["r²SCAN DFPT Γ-point phonons, permittivity and Born charges with their ground state (10 atoms, 100 k-points, further k-points of its own for the field's response): 23 s on 16 vCPUs (AMD EPYC)."]}}